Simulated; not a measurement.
{"formula": "BaRu2Xe5F22", "space_group": "Fmmm", "property": "lattice thermal conductivity", "of": {"temperature_K": 600}, "method": {"name": "the phonons' Boltzmann equation by relaxation times, with three-phonon and isotope scattering but none by spins, and wave-like tunnelling between branches, on forces from r²SCAN", "program": "The DFT code and phono3py 4.13, with our own scripts for the force constants", "known_error": "In our tests near 300 K, some in PBEsol, crystals that were too anharmonic for this method or had imaginary modes came out at 0.3 to 4 times the measured value."}, "notes": ["The crystal is taken as perfectly ordered, and any mixing of its elements on one kind of site, as in a solid solution, would usually lower the conductivity, and greatly if their masses differ widely.", "The forces are those of the ferromagnetic state that was calculated, at 0 K. Heat that the spins carry is left out, and so is their scattering of phonons. That scattering would lower the lattice's part, above all where the spins are disordered. In our test at 300 K, MnF₂, MnO and MnTe, and NiO and Fe₂O₃ with a U, came out at 0.7 to 1.4 times their measured conductivities, but Cr₂O₃ at 3.4 times.", "An element's sites are numbered in the order in which the structure lists them.", "Wavevectors q are in the reciprocal axes of the conventional cell.", "The values leave out spin–orbit coupling.", "The remaining notes are on the crystal's structure and ground state.", "The magnetic orders were compared without spin–orbit coupling, which is strong on Ru, and can change which is lowest.", "r²SCAN can choose the wrong magnetic order, or give one to a crystal that really has none."], "caution": "Some of these results are doubtful; see the notes after them.", "values": {"conductivity_W_per_m_K": null}, "structure": {"cell": {"a": 12.15, "b": 13.731, "c": 13.65}, "sites": [["Ba", "4a", 0, 0, 0], ["Ru", "8d", 0.25, 0, 0.25], ["Xe", "4b", 0, 0, 0.5], ["Xe", "8c", 0, 0.25, 0.25], ["Xe", "8e", 0.25, 0.25, 0], ["F", "8h", 0, 0.3539, 0], ["F", "16m", 0, 0.1784, 0.121], ["F", "16n", 0.1232, 0, 0.1717], ["F", "16o", 0.1857, 0.1149, 0], ["F", "32p", 0.1862, 0.0961, 0.3279]], "relaxed_in": "r²SCAN", "starting_structure": "a calculated one from the Materials Project"}, "ground_state": {"method": "r²SCAN", "program": "dft", "energy_above_hull_meV_per_atom": 0, "magnetic_order": "ferromagnetic", "kind_of_order_is_decided_in_this_method": false}, "notes_on_the_results": {"notes": ["The conductivity isn't settled, since the fitted force constants give imaginary phonons, among them one of 35i cm⁻¹ at the zone-boundary point q = (0, 1, 0) (in the Brillouin zone of Fmmm), moving the atoms mostly along c, with 97% of its kinetic energy on F (72% on F1 and 25% on F5), so the crystal may be unstable at 0 K in this method, though the error from the fit or the k-points can be as large in a soft mode.", "With the imaginary modes simply left out, phono3py gives 2.2 W/(m K) at 600 K, as a mean over directions, with principal values from 1.2 to 3.2. That is by relaxation times and tunnelling, and without four-phonon scattering. It may be far off, and counts as no value. In our test in DFT, five real crystals with modes of up to 110i cm⁻¹ came out at 0.3 to 1.9 times their measured conductivities.", "Its harmonic spectrum, by frozen waves, leaves it unsettled whether any mode is imaginary. The lowest came out at 12i cm⁻¹ at the zone-boundary point q = (1, 0, 0).", "The remaining notes are on the crystal's structure and ground state.", "The magnetic order is undecided, since the lowest states are too close to rank with confidence.", "The gap depends on the order: in r²SCAN and on the same k-points, another state, with opposed spins and no net moment, has a gap that is 0.06 eV wider.", "Without a U, the gap in r²SCAN of a compound with moments on an open d shell can be several times too narrow."]}, "run_times": {"this_property": ["Drawing of randomly displaced supercells: 3 s on 4 vCPUs (Intel Xeon).", "r²SCAN single point, 52 runs (spin-polarised): from 18 s (90 atoms, 2 k-points) to 90 s (150 atoms, 4 k-points) on 16 vCPUs (AMD EPYC), summing to 38 min.", "PBEsol+U single point (30 atoms, 16 k-points, spin-polarised): 25 s on 4 vCPUs (AMD EPYC).", "PBEsol+U relaxation, 2 runs (30 atoms, spin-polarised): 23 s (16 k-points, 8 steps) and 23 s (4×4×4 k-mesh, 2 steps) on 16 vCPUs (AMD EPYC).", "PBEsol+U single point with band energies, 2 runs (30 atoms, 4×4×4 k-mesh, spin-polarised): 31 s (bands at 28 k-points) and 35 s (bands at 48 k-points) on 16 vCPUs (AMD EPYC).", "PBEsol+U DFPT permittivity and Born charges with their ground state (30 atoms, 3×3×3 k-mesh, further k-points of its own for the field's response, spin-polarised): 60 s on 16 vCPUs (AMD EPYC).", "phono3py, harmonic phonons, after a fit of force constants to given forces (30 atoms, 180 q-points): 96 s on 16 vCPUs (Intel Xeon).", "phono3py, phonon Boltzmann transport by relaxation times with three-phonon scattering, after a fit of force constants to given forces (30 atoms, 180 q-points): 5.3 min on 16 vCPUs (AMD EPYC).", "Together these used 13 vCPU-hours."]}}